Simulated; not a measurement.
{"formula": "BaP15", "space_group": "P-1", "property": "lattice thermal conductivity", "of": {"temperature_K": 600}, "method": {"name": "the phonons' Boltzmann equation with three-phonon, four-phonon and isotope scattering but none by electrons, and wave-like tunnelling between branches, on forces from r²SCAN+rVV10", "program": "The DFT code, phono3py 4.13 and FourPhonon 1.3, with our own scripts for the force constants", "known_error": "In our test on six metals, against the lattice's part in published calculations that have the electrons' scattering, three came within 15% and three were about 2 to 4 times too high, and four carbides and nitrides that we checked for their high values were 4 to 9 times too high."}, "notes": ["The conductivity is a mean over directions, for the perfect lattice as it is at 0 K, whether or not that survives to this temperature.", "The force constants were fitted to the forces in 142 randomly displaced supercells, without the long-range forces of Born charges, which need a gap.", "Across weak bonds the value is the least sure: in three layered crystals, other random supercells moved it by 11 to 24%, and the ratio of the best direction to the worst by up to 37%.", "The strongest bonds set the cubic forces' share, which says little of a loosely held atom.", "The carriers' medians are weighted by the heat that each mode carries, and that of the free path needn't be the product of the other two. These medians follow whichever modes still carry the heat, so more scattering can raise them.", "The carriers' speed along a direction is only its part that way, and the figures that name no direction are of the mean.", "Branches are counted from the lowest at each wavevector.", "The phonons' mesh has 175 wavevectors, and a listed mode's share of the heat is that of all its equivalent wavevectors together. The modes nearest Γ also stand for the longer waves that the mesh misses, so their shares, and those of the lowest frequencies, depend on the mesh.", "Tunnelling between branches is in the conductivity, and is left out of the shares of the heat and of the medians.", "The heat capacity and the diffusivity too are the vibrations' alone.", "The supercells' electrons are smeared by 0.2 eV, which weakens any anomaly that comes from the Fermi surface.", "Wavevectors q are in the reciprocal axes of the conventional cell."], "caution": "Some of these results are doubtful; see the notes after them.", "structure": {"cell": {"a": 7.149, "b": 9.152, "c": 11.642, "alpha": 89.91, "beta": 101.51, "gamma": 107.97}, "sites": [["Ba", "2i", 0.2153, 0.2124, 0.5006], ["P", "2i", 0.0054, 0.3493, 0.9171], ["P", "2i", 0.0363, 0.8906, 0.1428], ["P", "2i", 0.0324, 0.433, 0.3272], ["P", "2i", 0.0934, 0.7703, 0.7965], ["P", "2i", 0.1245, 0.8973, 0.3327], ["P", "2i", 0.2221, 0.5779, 0.2176], ["P", "2i", 0.2531, 0.4985, 0.6802], ["P", "2i", 0.2763, 0.8841, 0.6717], ["P", "2i", 0.2998, 0.4608, 0.8753], ["P", "2i", 0.324, 0.9819, 0.083], ["P", "2i", 0.3318, 0.6938, 0.94], ["P", "2i", 0.3527, 0.7869, 0.3397], ["P", "2i", 0.3904, 0.2274, 0.127], ["P", "2i", 0.4538, 0.0953, 0.7827], ["P", "2i", 0.474, 0.7238, 0.6783]], "relaxed_in": "r²SCAN+rVV10", "starting_structure": "a guess, made by putting other elements into another crystal's structure, and relaxing or resizing it with learned potentials"}, "values": {"conductivity_W_per_m_K": 1.6, "conductivity_by_axis_W_per_m_K": {"a": 1.2, "b": 2.0, "c": 0.76}, "principal_conductivities_W_per_m_K": [0.62, 0.87, 3.3], "isotopically_pure_conductivity_W_per_m_K": 1.6, "conductivity_in_100_nm_grains_W_per_m_K": 1.3, "conductivity_by_axis_within_one_100_nm_grain_W_per_m_K": {"a": 1.0, "b": 1.7, "c": 0.59}, "frequency_below_which_heat_is_carried_in_100_nm_grains_cm-1": {"50%": 53, "90%": 181}, "percent_of_heat_by_the_lowest_three_branches_in_100_nm_grains": 48, "lattice_thermal_diffusivity_mm2_per_s": 0.89, "isochoric_heat_capacity_MJ_per_m3_K": 1.79, "heat_carriers": {"median_free_path_nm": 14, "median_speed_km_per_s": 2.6, "median_lifetime_ps": 5.8, "percent_of_heat_capacity_that_carries_half_the_heat": 0.96}, "heat_carriers_along_the_best_direction": {"median_speed_km_per_s": 2.6, "median_lifetime_ps": 3.9, "percent_of_heat_capacity_that_carries_half_the_heat": 1.3}, "heat_carriers_along_the_worst_direction": {"median_speed_km_per_s": 1.5, "median_lifetime_ps": 9.0, "percent_of_heat_capacity_that_carries_half_the_heat": 0.17}, "frequency_below_which_heat_is_carried_cm-1": {"50%": 43, "90%": 171}, "percent_of_heat_by_frequency_cm-1": {"0 to 20": 7, "20 to 40": 37, "40 to 60": 17, "60 to 80": 8, "80 to 100": 3, "100 to 120": 7, "120 to 140": 5, "140 to 160": 3, "160 to 180": 4, "180 to 200": 4, "over 200": 4}, "percent_of_heat_by_branch": {"1": 19, "2": 20, "3": 17, "4": 3, "5": 2, "6": 2, "7 to 96": 38}, "modes_that_carry_the_most_heat": [{"branch": 3, "at": "q = (1/7, 0, 0)", "equivalent_wavevectors": 2, "frequency_cm-1": 37, "speed_km_per_s": 5.6, "lifetime_ps": 14, "percent_of_heat": 3.8}, {"branch": 2, "at": "q = (1/7, −1/5, 0)", "equivalent_wavevectors": 2, "frequency_cm-1": 25, "speed_km_per_s": 4.5, "lifetime_ps": 12, "percent_of_heat": 2.4}, {"branch": 2, "at": "q = (1/7, −1/5, 1/5)", "equivalent_wavevectors": 2, "frequency_cm-1": 24, "speed_km_per_s": 4.4, "lifetime_ps": 16, "percent_of_heat": 2.2}, {"branch": 2, "at": "q = (1/7, 0, 0)", "equivalent_wavevectors": 2, "frequency_cm-1": 22, "speed_km_per_s": 3.8, "lifetime_ps": 17, "percent_of_heat": 2.2}, {"branch": 3, "at": "q = (0, 0, 1/5)", "equivalent_wavevectors": 2, "frequency_cm-1": 21, "speed_km_per_s": 3.7, "lifetime_ps": 21, "percent_of_heat": 2.1}, {"branch": 1, "at": "q = (0, 1/5, 0)", "equivalent_wavevectors": 2, "frequency_cm-1": 16, "speed_km_per_s": 2.8, "lifetime_ps": 19, "percent_of_heat": 1.6}, {"branch": 3, "at": "q = (1/7, −1/5, 0)", "equivalent_wavevectors": 2, "frequency_cm-1": 31, "speed_km_per_s": 3.5, "lifetime_ps": 12, "percent_of_heat": 1.5}, {"branch": 1, "at": "q = (0, 0, 1/5)", "equivalent_wavevectors": 2, "frequency_cm-1": 15, "speed_km_per_s": 2.8, "lifetime_ps": 25, "percent_of_heat": 1.4}], "heat_capacity_weighted_anharmonic_linewidth_percent_of_frequency": 3.6, "that_linewidth_without_four_phonon_scattering_percent": 1.8, "cubic_forces_at_classical_thermal_displacements_percent_of_harmonic": 25, "four_phonon_percent_of_heat_carrying_phonons_scattering": 10, "tunnelling_percent_of_conductivity": 15}, "ground_state": {"method": "r²SCAN+rVV10", "program": "dft", "energy_above_hull_meV_per_atom": 49, "magnetic_order": "none"}, "notes_on_the_results": {"notes": ["The direction of the lowest principal value lies 39° from c.", "In r²SCAN+rVV10 the crystal has no gap, or one of under 0.1 eV. Heat that electrons carry, which is most of a good metal's, is left out, and so is their scattering of phonons. In our test, InAs, InSb and black phosphorus, whose calculated gaps are under 0.1 eV, came within 13% of their measured conductivities. Cu, TiC and θ-TaN came within 15% of the lattice's part in published calculations that have that scattering, but W was 4 times as high. Al was about 2 to 3.5 times as high as published even without it. TiN, HfN, TaC and NbC, which were checked for their high values, were 4 to 9 times as high as published lattice parts.", "The conductivity would be 12% higher without four-phonon scattering, and unchanged in the relaxation-time approximation.", "Our own correction for the longest sound waves, which phono3py's mesh samples poorly, gives 12% of the conductivity.", "The grains' walls are taken to scatter every phonon. The conductivity in grains includes 0.24 W/(m K) of tunnelling, which was calculated again with the walls' scattering added to the modes' widths. The values by axis within one grain include tunnelling.", "Tunnelling isn't calculated again for the mean values without four-phonon scattering and with one isotope of each element, but is held at 0.23 W/(m K).", "By the fitted force constants, the lowest optical mode at Γ is 57 cm⁻¹, with 82% of its kinetic energy on P and 18% on Ba; and the lowest mode of the waves that double the cell, at q = (0, 0, 1/2), is 31 cm⁻¹, with 70% of its kinetic energy on P and 30% on Ba. Under 40 cm⁻¹ the fit can be off by tens of cm⁻¹, and can hide a weak instability. A mode can be low because its atoms are heavy, so these shares needn't show which atom is held most loosely.", "A separate calculation of its harmonic spectrum, by frozen waves, found no imaginary mode at its own wavevectors.", "The remaining notes are on the crystal's structure and ground state.", "The ground state's Fermi level lies about 0.6 eV above a gap of about 0.9 eV, with 2 electrons between them for every 32 atoms."]}, "run_times": {"this_property": ["Drawing of randomly displaced supercells: 6 s on 4 vCPUs (Intel Xeon).", "r²SCAN+rVV10 single point, 146 runs: from 21 s (96 atoms, 12 k-points) to 4.3 min (160 atoms, 12 k-points) on 16 vCPUs, summing to 3.3 h.", "phono3py and FourPhonon, phonon Boltzmann transport with three-phonon scattering and randomly sampled four-phonon processes, after a fit of force constants to given forces (32 atoms, 175 three-phonon q-points): 57 min on 32 vCPUs (AMD EPYC).", "Together these used 83 vCPU-hours."]}}